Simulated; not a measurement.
{"material": "Pnma TiSi(001) on Pm-3n Nb₃Sn(111)", "family": "joints between two conductors", "design": {"substrate": "Nb3Sn", "film": "TiSi", "fit": 1}, "method": "One abrupt interface between two stoichiometric slabs in vacuum, at 0 K, with the film strained to the substrate. Indices are on the axes of each space group's standard setting. Each crystal was relaxed beforehand in r²SCAN+rVV10 in VASP. The learned potential PET-MAD ranked its faces and endings, and with D3 chose the arrangement, and but for magnetic metals and some other magnets set the film's thinning and inner displacements and each slab's far face, which DFT holds as they are. r²SCAN+rVV10 in our DFT code (PAW, 480 eV, dipole correction) relaxed up to 6 Å on each side of the interface, and the same atoms of each slab alone, for up to three pairs of endings. The values are those of the pair with the highest work of separation less the cost of its two cuts, which is the potential's less what the bare slabs gain in DFT.", "check_against_measurements": {"summary": "The works were compared with published values for 30 pairs. The 6 pairs of solid elements, whose values rest on estimated surface energies, were 0.27 J/m² off (root mean square), but the 24 of a metal on a carbide, nitride or boride, mostly measured as liquid drops and then raised by 28% (the median by which the solid metals' calculated surface energies exceed their liquids' measured surface tensions), were 1.3 J/m² too high on average, and their differences hardly beat predicting none (1.15 against 1.26 J/m²). The work functions of 41 faces, nearly all of elements, were 0.31 eV off, and 0.11 eV too low on average. Works between other compounds, and the distance, are unchecked. About a fifth of the library was added after this comparison: most of its magnets, ordered alloys and semimetals, every crystal of over 24 atoms, and those with Pr, Nd or a noble gas.", "properties": {"work of separation": {"bar": "missed, with an error in a change of 1.18 J/m², against a bar of 0.45 and 1.44 for predicting no change", "least_change_taken_as_resolved": "1.45 J/m²"}, "contact potential": {"bar": "missed, with an error in a change of 0.41 eV, against a bar of 0.30 and 0.82 for predicting no change", "least_change_taken_as_resolved": "0.45 eV"}}}, "warnings": ["Nothing tests whether the two crystals would react, or whether this interface could be grown. Other faces, endings or oxygen contents can give very different values."], "substrate": {"formula": "Nb3Sn", "space_group": "Pm-3n", "lattice_lengths_A": [5.291, 5.291, 5.291], "face": "(111)", "cells_in_the_ending": 1, "outer_planes_before_relaxing": "Nb₃, Sn at 0.8 Å, Nb₃ at 1.5 Å, Sn at 2.3 Å", "bare_work_function_eV": 3.74}, "film": {"formula": "TiSi", "space_group": "Pnma", "lattice_lengths_A": [6.5, 3.627, 4.988], "face": "(001)", "cells_in_the_ending": 1, "outer_planes_before_relaxing": "TiSi, TiSi at 1.2 Å, TiSi at 2.5 Å", "note": "The lattice lengths are the unstrained crystal's, and the bare levels the strained film's.", "bare_work_function_eV": 3.99}, "fit": "2 cells of TiSi(001) on 1 of Nb₃Sn(111), with [010] along [10-1], in 48.5 Å² and 72 atoms; the film is strained by +3.2% and −0.3% in the plane and −0.6% along its normal", "values": {"work_of_separation_J_per_m2": 3.58, "shortest_distance_across_A": 2.46, "contact_potential_eV": 0.25}, "standard_errors": {}, "definitions": {"work_of_separation_J_per_m2": "The energy to part the interface into two relaxed slabs, with the film still strained.", "shortest_distance_across_A": "The shortest distance between an atom of the substrate and one of the film.", "contact_potential_eV": "The film's work function less the substrate's, on the bare faces that join."}, "search": ["the learned potential PET-MAD, with D3's dispersion, relaxed 32 placings of 2 pairs of endings, and has a work of separation of 4.00 J/m² for this one", "Nb₃Sn ends, before relaxing and in one cell of its face, in Nb₃, Sn at 0.8 Å, Nb₃ at 1.5 Å, Sn at 2.3 Å", "TiSi ends, before relaxing and in one cell of its face, in TiSi, TiSi at 1.2 Å, TiSi at 2.5 Å"], "other_endings": ["in the same DFT with Nb₃Sn ending in Sn, Nb₃ at 0.8 Å, Sn at 1.5 Å, Nb₃ at 2.3 Å, which ranks 0.37 J/m² behind: contact potential −0.17 eV and work of separation 3.21 J/m² (its joined cell's furthest atom, of Nb, moved 0.43 Å)"], "bonding": "shortest distance across 2.46 Å (Ti–Nb, the film's atom first); contacts within 1.17 times their covalent radii and 0.7 Å of both atoms' shortest: Ti–Nb 20.6 per nm² at 2.46–3.45 Å, Si–Nb 16.5 per nm² at 2.54–3.01 Å, Si–Sn 2.1 per nm² at 2.82 Å, Ti–Sn 2.1 per nm² at 3.29 Å", "structure": {"cell_A": [[7.483, 0.0, 0.0], [-3.741, 6.48, 0.0], [0.0, 0.0, 38.4]], "symbols": "Sn Nb Nb Nb Sn Nb Nb Nb Sn Nb Nb Nb Sn Nb Nb Nb Sn Nb Nb Nb Sn Nb Nb Nb Sn Nb Nb Nb Sn Nb Nb Nb Ti Si Si Ti Ti Si Si Ti Ti Si Si Ti Ti Si Si Ti Ti Si Si Ti Ti Si Si Ti Ti Si Si Ti Ti Si Si Ti Ti Si Si Ti Ti Si Si Ti", "substrate_atoms": 32, "positions_from_the_learned_potential_A": [[-0.0, 4.33, 7.37], [2.94, 4.94, 8.28], [1.74, 0.08, 8.28], [6.55, 1.47, 8.28], [3.74, 2.16, 8.85], [1.03, 5.91, 9.62], [-1.89, 4.41, 9.62], [0.87, 2.64, 9.62], [0.0, 0.0, 10.56], [2.82, 0.54, 11.14], [5.61, 2.18, 11.14], [2.79, 3.77, 11.14], [0.0, 4.32, 11.94], [0.94, 1.62, 12.72], [5.61, -0.0, 12.72], [-2.81, 4.86, 12.72], [3.74, 2.16, 13.48], [-0.95, 2.68, 14.21], [1.9, 4.34, 14.22], [-0.94, 5.95, 14.24], [0.02, 0.05, 15.01], [4.66, 3.79, 15.73], [1.89, 2.13, 15.75], [4.74, 0.6, 15.75], [-0.08, 4.19, 16.39], [2.82, 4.88, 17.15], [-1.98, 6.42, 17.5], [-0.71, 1.57, 17.74], [3.6, 2.22, 17.98], [0.8, 6.04, 18.24], [-1.88, 3.99, 18.78], [1.17, 3.44, 18.92], [-0.46, 2.8, 30.94], [-2.33, 4.46, 31.03], [5.15, 1.15, 30.11], [3.29, 5.8, 29.91], [5.16, 3.51, 28.6], [-0.46, 1.71, 28.57], [3.29, 4.97, 27.51], [5.16, 0.29, 27.47], [-0.46, 2.6, 26.17], [-2.32, 4.4, 26.1], [5.16, 1.16, 25.05], [3.29, 5.85, 24.99], [5.14, 3.52, 23.72], [-0.45, 1.74, 23.63], [3.28, 4.97, 22.59], [5.17, 0.32, 22.51], [-0.41, 2.61, 21.21], [-2.34, 4.39, 21.25], [5.28, 1.31, 20.03], [3.26, 5.76, 19.99], [3.28, 2.8, 30.94], [1.41, 4.46, 31.03], [1.41, 1.15, 30.11], [-0.46, 5.8, 29.91], [1.42, 3.51, 28.6], [3.29, 1.71, 28.57], [-0.46, 4.97, 27.51], [1.42, 0.29, 27.47], [3.28, 2.6, 26.17], [1.42, 4.4, 26.1], [1.42, 1.16, 25.05], [-0.45, 5.86, 25.02], [1.44, 3.52, 23.72], [3.28, 1.73, 23.62], [-0.46, 4.95, 22.69], [1.41, 0.31, 22.49], [3.23, 2.58, 21.16], [1.41, 4.43, 21.25], [1.3, 1.1, 19.92], [-0.47, 5.96, 20.33]], "relaxed_positions_A": [[-0.0, 4.33, 7.37], [2.94, 4.94, 8.28], [1.74, 0.08, 8.28], [6.55, 1.47, 8.28], [3.74, 2.16, 8.85], [1.03, 5.91, 9.62], [-1.89, 4.41, 9.62], [0.87, 2.64, 9.62], [0.0, 0.0, 10.56], [2.82, 0.54, 11.14], [5.61, 2.18, 11.14], [2.79, 3.77, 11.14], [0.0, 4.32, 11.94], [0.94, 1.62, 12.72], [5.61, 0.0, 12.72], [-2.81, 4.86, 12.72], [3.74, 2.16, 13.48], [-0.97, 2.68, 14.19], [1.91, 4.33, 14.24], [-0.95, 5.97, 14.23], [0.01, 0.05, 15.0], [4.66, 3.8, 15.72], [1.88, 2.1, 15.73], [4.72, 0.52, 15.72], [-0.09, 4.18, 16.4], [2.82, 4.86, 17.15], [-1.97, 6.4, 17.49], [-0.72, 1.58, 17.77], [3.62, 2.19, 17.94], [0.82, 6.03, 18.26], [-1.9, 3.99, 18.8], [1.19, 3.4, 18.91], [-0.46, 2.79, 31.0], [-2.33, 4.46, 31.09], [5.15, 1.14, 30.17], [3.28, 5.8, 29.97], [5.16, 3.51, 28.66], [-0.46, 1.7, 28.63], [3.29, 4.96, 27.57], [5.16, 0.28, 27.53], [-0.46, 2.6, 26.23], [-2.33, 4.4, 26.16], [5.16, 1.16, 25.11], [3.29, 5.83, 25.04], [5.14, 3.52, 23.76], [-0.45, 1.73, 23.67], [3.28, 4.96, 22.63], [5.17, 0.32, 22.54], [-0.41, 2.59, 21.24], [-2.34, 4.38, 21.27], [5.28, 1.32, 20.06], [3.28, 5.74, 20.03], [3.28, 2.79, 31.0], [1.41, 4.46, 31.09], [1.41, 1.14, 30.17], [-0.46, 5.8, 29.97], [1.42, 3.51, 28.66], [3.29, 1.7, 28.63], [-0.46, 4.96, 27.57], [1.42, 0.28, 27.53], [3.28, 2.6, 26.23], [1.42, 4.4, 26.16], [1.42, 1.16, 25.11], [-0.45, 5.84, 25.07], [1.44, 3.52, 23.77], [3.29, 1.72, 23.64], [-0.45, 4.95, 22.72], [1.41, 0.3, 22.53], [3.21, 2.58, 21.19], [1.4, 4.42, 21.26], [1.3, 1.09, 19.94], [-0.47, 5.94, 20.34]], "largest_force_eV_per_A": 0.02}, "run_times": ["structure search with the learned potential PET-MAD and D3 (72 atoms): 185 s on 16 vCPUs (AMD EPYC).", "r²SCAN+rVV10 relaxation of a slab in our DFT code, 5 runs (32 to 72 atoms): 40 to 220 s each on 16 vCPUs (AMD EPYC, Intel Xeon).", "r²SCAN+rVV10 single point of a slab in our DFT code, 5 runs (32 to 72 atoms): 26 to 180 s each on 16 vCPUs (AMD EPYC)."]}